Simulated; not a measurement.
{"formula": "RbKCuBr4", "space_group": "P2_1/m", "property": "effective masses", "method": {"name": "r²SCAN+rVV10 without spin–orbit coupling or phonons, as the bare bands' conductivity masses, averaged over each edge's carriers at 300 K", "program": "The DFT code and BoltzTraP2 26.3.1", "known_error": "We have no test on magnets or on bands as narrow as its holes', whose masses depend strongly on the functional, and whose real carriers often hop as small polarons."}, "notes": ["A carrier's mass is the harmonic mean over directions.", "The distance to the next band is the least at one k-point, among the states within 0.1 eV of the edge.", "The masses are averaged over magnetic domains.", "The moments are held in their order, which a real crystal may have lost at 300 K. Another order, even of nearly the same energy, can halve or double a heavy mass.", "Values are capped at 50 mₑ. A heavier mass is only rough, and the interpolation's noise can make it far too light.", "The remaining notes are on the crystal's structure and ground state.", "Without a U, the gap in r²SCAN+rVV10 of a compound with moments on an open d shell can be several times too narrow.", "r²SCAN+rVV10 can choose the wrong magnetic order, or give one to a crystal that really has none."], "caution": "Some of these results are doubtful; see the notes after them.", "values": {"electron_mass_mₑ": 2.1, "electron_masses_by_direction_mₑ": {"along b": 0.72, "at 5° from c": 23, "at 5° from the normal to the bc plane": "over 50"}, "electron_density_of_states_mass_mₑ": 5.5, "effective_density_of_conduction_states_at_300_K_per_cm3": 3.2e+20, "distance_to_the_next_conduction_band_of_its_spin_eV": 0.0, "hole_mass_mₑ": 19, "hole_masses_by_direction_mₑ": {"at 6° from the normal to the bc plane": 12, "at 6° from c": 18, "along b": 46}, "hole_density_of_states_mass_mₑ": 13, "effective_density_of_valence_states_at_300_K_per_cm3": 1.1e+21, "distance_to_the_next_valence_band_of_its_spin_eV": 0.0}, "structure": {"cell": {"a": 7.187, "b": 6.85, "c": 9.524, "beta": 108.94}, "sites": [["Rb", "2e", 0.1992, 0.25, 0.416], ["K", "2e", 0.2735, 0.25, 0.9539], ["Cu", "2e", 0.7036, 0.25, 0.7955], ["Br", "2e", 0.8816, 0.25, 0.0593], ["Br", "2e", 0.9146, 0.25, 0.6431], ["Br", "4f", 0.4741, 0.5058, 0.7351]], "relaxed_in": "r²SCAN+rVV10", "starting_structure": "a calculated one from the Alexandria database"}, "ground_state": {"method": "r²SCAN+rVV10", "program": "dft", "energy_above_hull_meV_per_atom": 28, "magnetic_order": "antiferromagnetic"}, "notes_on_the_results": {"notes": ["Electrons: 0.72 mₑ along b, 23.0 at 5° from c and 150 at 5° from the normal to the bc plane, with a harmonic mean of 2.08. Their density-of-states mass, with all bands and valleys, is 5.46 mₑ. At the edge's own wavevector, the next band of its spin lies 0.07 eV higher. Among the states within 0.1 eV of the edge, that vertical distance falls to zero.", "The gap of these bands, 0.36 eV, is well under HSE06's, 1.83, but HSE06 can overstate the gaps of such compounds, so either may be the nearer.", "The magnetic cell is twice as large as the crystal's primitive cell. That folds the bands, so the next band can be the same one, brought from another wavevector."]}, "run_times": {"this_property": ["r²SCAN+rVV10 single point with band energies, 8 runs (28 atoms, 50 k-points, spin-polarised): from 54 s (bands at 1 k-point) to 3.2 min (bands at 249 k-points) on 16 vCPUs (Intel Xeon), summing to 17 min.", "BoltzTraP2, band interpolation and Boltzmann transport (28 atoms, 20 bands, 509 irreducible k-points): 5 s on 4 vCPUs (Intel Xeon).", "Together these used 4.6 vCPU-hours."]}}